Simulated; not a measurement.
{"title": "On fluorinated monoclinic HfO₂(-111), with 18.3 F per nm², one Hf atom takes 4 CH₃COO in exchange for the surface's halide", "sort": "ligand exchange", "process": "A model of a step in thermal atomic layer etching. Materials and reagents are varied systematically, so this pair needn't be a known or workable etch.", "surface": "fluorinated monoclinic HfO₂(-111), with 18.3 F per nm². The reacting atom is one of the top Hf atoms, chosen for its bonds to F. As prepared it has 5 F and 3 O as neighbours, of which 1 F is terminal. But the starting surface here is a rebuilt form that a search found, 1.19 eV below the prepared one in r²SCAN+rVV10, in which the Hf atom has already come out onto the surface, 6.3 Å from its site, and has 6 F as neighbours. An O and an F have also traded sites 8 Å from that atom, which gives 0.2 eV of that gain.", "notation": "Each energy is that of its equation's right side less the left, so it's negative where energy is released. What isn't in square brackets is a gas.", "series": [{"series": "On fluorides and fluorinated surfaces, a metal atom takes 4 CH₃COO in exchange for the surface's halide", "what_changes": "the surface", "here": "fluorinated monoclinic HfO₂(-111), with 18.3 F per nm²"}, {"series": "On fluorinated monoclinic HfO₂(-111), with 18.3 F per nm², one Hf atom takes 4 of an anionic ligand in exchange for the surface's halide", "what_changes": "the ligand", "here": "CH₃COO"}, {"series": "On fluorinated monoclinic HfO₂(-111), with 18.3 F per nm², one Hf atom takes one CH₃COO after another", "what_changes": "their number", "here": 4}, {"series": "On fluorides and fluorinated surfaces, a metal atom takes as many CH₃COO as its valence", "what_changes": "the surface", "here": "fluorinated monoclinic HfO₂(-111), with 18.3 F per nm²"}], "method": {"slab": "The slab was cut from the bulk crystal, with 3 trilayers, of which the lowest is held. Some of the top layer's O were each exchanged for two F, at places that were sought with the learned potential PET-MAD and ranked in r²SCAN+rVV10. That layer is an oxyfluoride, with about a quarter of the F below the surface. Its back has the same ending, which is held too. For this record DFT relaxed all but the 48 held atoms of the slab's 132 (Hf₃₆O₄₈F₄₈), in a periodic cell of 11.87 by 12.09 Å at 114° (1.31 nm²) that is 30 Å high.", "dft": "Plane-wave PAW DFT in our DFT code, with a cutoff of 570 eV (around which the plane waves fade out), the Γ point alone, Gaussian smearing of 0.02 eV and a dipole correction. Each gas is one molecule in a box, at the same cutoff. Structures were converged on r²SCAN+rVV10's own forces, to 0.03 eV/Å unless a doubt says otherwise, by our optimiser, in which a learned potential only chooses the next point. Each energy is then a single point with a search for lower electronic states, magnetic ones included. The values in HSE06-D3(BJ), rev-vdW-DF2, RPBE and ωB97M-V are such single points on r²SCAN+rVV10's structures, and not those methods' own minima or saddles. RPBE has no dispersion term, so can put a state that dispersion binds, as it does a large adsorbed molecule, far too high.", "search": "Each changed surface was searched with the potential PET-MAD-S 1.6, learned from r²SCAN without spin, with D3(BJ) added, in 672 to 816 relaxations from random starts, short hot dynamics, ligands placed anew and hops of anions. Only forms in which every ligand is whole and bonded to the reacting atom, and no other metal atom has moved by over 1.6 Å, were counted. Those counts include a deeper search, from new starts and with more moves of anions, for the starting surface, the surface with 3 CH₃COO on its Hf atom and 3 F fewer, the surface with 4 CH₃COO on its Hf atom and 4 F fewer and the surface without its Hf atom and 4 F. The prepared surface stays the start unless DFT puts another form over 0.1 eV lower. For the surface with 3 CH₃COO on its Hf atom and 3 F fewer, DFT also relaxed a form that was found from another start, or on the matching slab of Zr. For the surface with 4 CH₃COO on its Hf atom and 4 F fewer, DFT also relaxed a form that was found from another start, or on the matching slab of Zr. A further search began from a form of the state before that DFT had relaxed. More starts were then made from these states' forms and their relatives' (with other ligands, or more or fewer, on this slab or a like one), and most were first relaxed and ranked with a second learned potential. Such a start led DFT to the given form of [the starting surface] and [the surface without its Hf atom and 4 F]. This record's counts and times leave out that ranking, and the starts that weren't kept. Molecules' shapes and spins were searched with the learned potential OrbMol-v2. DFT relaxed the lowest one or few of each, and its own lowest is given. A lower form may exist."}, "known_errors": ["This sort missed our check against the temperatures at which chlorosilanes and TiCl₄ begin to etch fluoride powders, which tests only an order. Over 17 cases, the energy of an atom's whole removal from one flat face in r²SCAN+rVV10 put 28 of 38 like pairs (74%) in the measured order, where the mark was 75% and chance gives 50%. Those cases rest on seven slabs, and no other ligand or sort of surface was tested.", "A search with twice the effort and another seed led DFT to a form of one of the changed surfaces over 0.1 eV lower in 11 of 46 repeated cases (by up to 1.33 eV). Those repeats were made without any deeper search. On halides, slabs with 1.5 to 2.1 times the atoms changed 12 cases' energies by 0.076 eV on average (2.1% of their mean size), and by at most 0.22. VASP, on the same structures and where it found the same total moments, changed 26 cases' energies by 0.035 eV on average (1.3% of their mean size), and by at most 0.18. A finer k-mesh changed 24 cases' energies by 0.007 eV on average (0.2% of their mean size), and by at most 0.08.", "With two or more ligands on the atom, one search alone can miss a far lower form. ", "Molecules and crystals passed our check of the changes between like cases, against measured or tabulated enthalpies, which include the vibrations that these energies lack. r²SCAN+rVV10's mean errors, with their shares of the enthalpies' mean size, were 0.17 eV (5%) for 19 sublimations of halides, 0.10 eV (9%) for 13 gaseous dimers and adducts, 0.31 eV (33%) for 9 gas reactions that each exchange two to four F for Cl (half of it from InF₃ alone) and 0.33 eV (35%) for 4 reactions that form gaseous acetylacetonates. In the first two groups its values mostly lie above the enthalpies. On r²SCAN+rVV10's structures the four shares were 4, 8, 50 and 52% in HSE06-D3(BJ); 11, 10, 39 and 46% in rev-vdW-DF2; 43, 42, 41 and 53% in RPBE; 4, 5, 35 and 24% in ωB97M-V.", "Energies are electronic ones, extrapolated to no smearing, with no zero-point, thermal or entropy terms and no spin–orbit coupling. They hold for this slab and coverage, and the slab's size wasn't varied for this case.", "These are differences between minima. No barrier was calculated, nor any decomposition of the ligands, and each gas is the one written molecule, though some would condense or form larger ones."], "doubts": ["Some of these results are doubtful; see the notes after them."], "values": [{"quantity": "energy to take up the last ligand from its acid", "definition": "[the surface with 3 CH₃COO on its Hf atom and 3 F fewer] + CH₃COOH → [the surface with 4 CH₃COO on its Hf atom and 4 F fewer] + HF", "eV": {"r²SCAN+rVV10": -0.37, "HSE06-D3(BJ)": -0.4, "rev-vdW-DF2": -0.25, "RPBE": 0.51, "ωB97M-V": -0.47}, "agreement": "The 4 methods with dispersion agree on the sign, and span 0.22 eV, or 59% of r²SCAN+rVV10's value. RPBE, without dispersion, has the opposite sign to r²SCAN+rVV10."}, {"quantity": "energy for the atom to leave with its ligands", "definition": "[the surface with 4 CH₃COO on its Hf atom and 4 F fewer] → [the surface without its Hf atom and 4 F] + Hf(CH₃COO)₄", "eV": {"r²SCAN+rVV10": 4.95, "HSE06-D3(BJ)": 4.86, "rev-vdW-DF2": 3.95, "RPBE": 0.23, "ωB97M-V": 5.28}, "agreement": "The 4 methods with dispersion agree on the sign, and span 1.33 eV, or 27% of r²SCAN+rVV10's value. RPBE, without dispersion, has the same sign as r²SCAN+rVV10."}, {"quantity": "energy for the atom to leave as its plain halide", "definition": "[the starting surface] → [the surface without its Hf atom and 4 F] + HfF₄", "eV": {"r²SCAN+rVV10": 2.78, "HSE06-D3(BJ)": 2.59, "rev-vdW-DF2": 2.19, "RPBE": 1.03, "ωB97M-V": 2.87}, "agreement": "The 4 methods with dispersion agree on the sign, and span 0.68 eV, or 24% of r²SCAN+rVV10's value. RPBE, without dispersion, has the same sign as r²SCAN+rVV10."}, {"quantity": "energy of the whole removal from this site", "definition": "[the starting surface] + 4 CH₃COOH → [the surface without its Hf atom and 4 F] + Hf(CH₃COO)₄ + 4 HF", "eV": {"r²SCAN+rVV10": 3.01, "HSE06-D3(BJ)": 2.94, "rev-vdW-DF2": 2.73, "RPBE": 2.43, "ωB97M-V": 3.0}, "agreement": "The 4 methods with dispersion agree on the sign, and span 0.28 eV, or 9% of r²SCAN+rVV10's value. RPBE, without dispersion, has the same sign as r²SCAN+rVV10."}], "notes": ["With 3 CH₃COO, 1 of the surface's own O has changed site. That state's energy includes this, on which the methods can differ much.", "With 3 CH₃COO, the Hf atom has moved 5.7 Å from its place in the rebuilt surface.", "With 4 CH₃COO, 1 of the surface's own O has changed site. That state's energy includes this, on which the methods can differ much.", "With 4 CH₃COO, the Hf atom has moved 5.6 Å from its place in the rebuilt surface."], "states": {"about": "All of these are r²SCAN+rVV10's, unless a key names another method. An atom's number is its place in the cell, and a bonded neighbour is any atom within about 1.3 times the sum of the covalent radii. A slab's gap and edges are those of the whole thin slab at its k-points, surface states and underside included, so they aren't the material's own. Where a molecule has no bound empty level, its LUMO is a state of its box. The dipole is the whole cell's, and is positive where its positive end is on top. Numbers differ from state to state. Positions are those of the reacting atom, its ligands and their bonded neighbours, or of the atoms around a vacancy, with the vacuum along +z.", "each": [{"state": "the starting surface", "formula": "Hf₃₆O₄₈F₄₈", "other_starts_relaxed_by_dft_lie_higher_by_eV": [0.22, 0.35, 0.62, 0.67, 0.68, 0.76, 0.77, 0.9, 1.19], "bonded_neighbours_Å": {"Hf112": "F127 1.88, F131 1.89, F95 1.89, F125 2.19, F130 2.20, F128 2.22"}, "bonds_that_tie_it_to_the_surface_Å": {"Hf112": [2.19, 2.2, 2.22]}, "bader_charges_e": {"Hf112": 2.85}, "gap_eV": {"r²SCAN+rVV10": 5.09, "HSE06-D3(BJ)": 6.27}, "band_edges_from_the_vacuum_eV": {"r²SCAN+rVV10": {"highest_filled": -9.91, "lowest_empty": -4.83}, "HSE06-D3(BJ)": {"highest_filled": -10.78, "lowest_empty": -4.51}}, "dipole_e_Å": -0.24, "positions_Å": "F95 0.26 -3.77 18.75; Hf112 -0.50 -2.18 18.07; F125 -1.22 -0.74 16.59; F127 -1.98 -1.86 19.19; F128 0.85 -2.43 16.33; F130 -1.84 -3.41 16.84; F131 0.70 -0.86 18.68"}, {"state": "the surface with 3 CH₃COO on its Hf atom and 3 F fewer", "formula": "Hf₃₆C₆H₉O₅₄F₄₅", "other_starts_relaxed_by_dft_lie_higher_by_eV": [0.37, 0.43, 0.53, 0.55, 0.64, 2.17, 2.21, 2.24, 2.26], "bonded_neighbours_Å": {"Hf111": "F101 1.90, F121 2.08, F118 2.11, O133 2.04, O144 2.05, O137 2.05"}, "bonds_that_tie_it_to_the_surface_Å": {"Hf111": [2.08, 2.11]}, "ligands'_bonds_to_metal_atoms_Å": ["CH₃COO: O130–Hf102 2.14, O133–Hf111 2.04", "CH₃COO: O137–Hf111 2.05, O140–Hf103 2.12", "CH₃COO: O144–Hf111 2.05, O147–Hf104 2.14"], "rise_from_its_starting_place_Å": -0.37, "bader_charges_e": {"Hf111": 2.86, "O130": -1.28, "O133": -1.28, "O137": -1.28, "O140": -1.28, "O144": -1.28, "O147": -1.28, "sum over the ligands": -1.94}, "gap_eV": {"r²SCAN+rVV10": 5.05, "HSE06-D3(BJ)": 6.26}, "dipole_e_Å": 1.23}, {"state": "the surface with 4 CH₃COO on its Hf atom and 4 F fewer", "formula": "Hf₃₆C₈H₁₂O₅₆F₄₄", "other_starts_relaxed_by_dft_lie_higher_by_eV": [0.44, 0.5, 0.53, 0.81, 0.81, 2.04, 2.05, 2.3, 2.36], "bonded_neighbours_Å": {"Hf111": "F101 1.91, F117 2.11, F125 2.21, O129 2.10, O143 2.12, O153 2.13, O136 2.15"}, "bonds_that_tie_it_to_the_surface_Å": {"Hf111": [2.11, 2.21]}, "ligands'_bonds_to_metal_atoms_Å": ["CH₃COO: O129–Hf111 2.10, O132–Hf102 2.13", "CH₃COO: O136–Hf111 2.15, O139–Hf103 2.05", "CH₃COO: O143–Hf111 2.12, O146–Hf104 2.08", "CH₃COO: O150–Hf106 2.13, O153–Hf111 2.13"], "rise_from_its_starting_place_Å": -0.42, "bader_charges_e": {"Hf111": 2.89, "O129": -1.28, "O132": -1.29, "O136": -1.27, "O139": -1.29, "O143": -1.28, "O146": -1.3, "O150": -1.28, "O153": -1.28, "sum over the ligands": -2.68}, "gap_eV": {"r²SCAN+rVV10": 4.89, "HSE06-D3(BJ)": 6.14}, "band_edges_from_the_vacuum_eV": {"r²SCAN+rVV10": {"highest_filled": -7.62, "lowest_empty": -2.73}, "HSE06-D3(BJ)": {"highest_filled": -8.53, "lowest_empty": -2.39}}, "dipole_e_Å": 1.25, "positions_Å": "F101 0.03 3.29 19.51; Hf102 4.56 3.26 14.70; Hf103 -1.82 -0.23 14.71; Hf104 -1.28 6.93 14.66; Hf106 -4.28 1.96 14.63; Hf111 0.47 3.35 17.65; F117 0.72 2.39 15.80; F125 1.65 4.66 16.32; O129 2.48 2.87 18.03; C130 3.73 2.88 17.87; C131 4.60 2.42 19.00; O132 4.30 3.29 16.81; H133 5.44 1.86 18.60; H134 4.98 3.31 19.51; H135 4.03 1.82 19.70; O136 0.10 1.25 17.99; C137 -0.30 0.12 17.64; C138 0.02 -1.05 18.51; O139 -0.98 -0.08 16.58; H140 1.07 -1.30 18.34; H141 -0.59 -1.91 18.25; H142 -0.10 -0.77 19.56; O143 0.05 5.38 18.10; C144 0.04 6.57 17.69; C145 0.70 7.64 18.49; O146 -0.51 6.91 16.60; H147 0.73 7.36 19.54; H148 0.22 8.60 18.33; H149 1.73 7.71 18.12; O150 -3.65 3.16 16.27; C151 -2.73 3.45 17.10; C152 -3.15 4.12 18.37; O153 -1.51 3.26 16.86; H154 -3.18 5.19 18.17; H155 -2.43 3.94 19.17; H156 -4.15 3.80 18.66"}, {"state": "CH₃COOH", "formula": "C₂H₄O₂", "bonded_neighbours_Å": {"H1": "O2 0.97"}, "bader_charges_e": {"H1": 0.59, "O5": -1.23}}, {"state": "HF", "formula": "HF", "bonded_neighbours_Å": {"H1": "F2 0.92"}, "bader_charges_e": {"H1": 0.72, "F2": -0.72}}, {"state": "the surface without its Hf atom and 4 F", "formula": "Hf₃₅O₄₈F₄₄", "other_starts_relaxed_by_dft_lie_higher_by_eV": [0.29, 0.32, 0.35, 0.35, 0.69, 0.93, 1.0, 1.0, 1.02, 1.18], "bonded_neighbours_Å": {"F124": "Hf105 1.89", "F126": "Hf111 1.89", "F121": "Hf103 1.89", "Hf105": "F124 1.89, F100 2.22, O93 2.11, O110 2.14, O88 2.18, O86 2.21, O80 2.23", "F123": "Hf106 1.90", "Hf112": "F127 1.87, F116 2.10, F99 2.22, F113 2.43, O85 2.05, O110 2.12, O88 2.14", "Hf106": "F123 1.90, F119 2.18, O89 2.10, O108 2.12, O85 2.14, O91 2.23, O79 2.27"}, "gap_eV": {"r²SCAN+rVV10": 5.04, "HSE06-D3(BJ)": 6.23}, "dipole_e_Å": -0.01, "positions_Å": "Hf105 -3.50 9.35 14.50; Hf106 2.61 13.06 14.53; Hf112 -0.61 10.79 15.18; F121 -6.46 10.78 16.63; F123 2.82 12.85 16.41; F124 -3.72 9.42 16.38; F126 -7.11 7.24 16.94"}, {"state": "Hf(CH₃COO)₄", "formula": "HfC₈H₁₂O₈", "bonded_neighbours_Å": {"Hf1": "8 O at 2.19 to 2.20, C24 2.56, C3 2.56, C17 2.56, C10 2.56"}, "bader_charges_e": {"Hf1": 2.75, "O2": -1.23, "O5": -1.25, "O9": -1.23, "O12": -1.25, "O16": -1.25, "O19": -1.23, "O23": -1.25, "O26": -1.24}, "homo_lumo_gap_eV": {"r²SCAN+rVV10": 5.31, "HSE06-D3(BJ)": 6.68}, "positions_Å": "Hf1 10.14 10.74 9.04; O2 9.02 11.49 7.31; C3 8.98 12.65 7.80; C4 8.26 13.76 7.12; O5 9.54 12.84 8.94; H6 8.78 14.70 7.29; H7 7.26 13.84 7.55; H8 8.16 13.55 6.05; O9 9.60 10.96 11.16; C10 8.44 10.50 10.94; C11 7.44 10.32 12.03; O12 8.15 10.16 9.74; H13 7.29 9.26 12.19; H14 6.49 10.75 11.72; H15 7.79 10.78 12.95; O16 11.87 11.12 7.76; C17 12.54 11.58 8.75; C18 13.92 12.10 8.55; O19 11.99 11.59 9.88; H20 13.84 13.16 8.28; H21 14.42 11.58 7.74; H22 14.49 12.03 9.48; O23 11.01 8.85 9.74; C24 10.61 8.25 8.68; C25 10.93 6.81 8.46; O26 9.97 8.92 7.83; H27 11.80 6.76 7.80; H28 11.17 6.32 9.39; H29 10.10 6.33 7.95"}, {"state": "HfF₄", "formula": "HfF₄", "bonded_neighbours_Å": {"Hf1": "F5 1.89, F2 1.89, F4 1.89, F3 1.89"}, "bader_charges_e": {"Hf1": 2.78, "F5": -0.69}}]}, "notes_on_the_results": {"doubts": ["In the surface with 3 CH₃COO on its Hf atom and 3 F fewer, 3 atoms that lay over 6 Å from the site have moved by over 0.9 Å, so its energy includes a wider rearrangement, and may depend on the cell.", "In the surface with 4 CH₃COO on its Hf atom and 4 F fewer the ligands come within 2.9 Å of their periodic images, so its energy is that of a crowded layer.", "In the surface with 4 CH₃COO on its Hf atom and 4 F fewer, 5 atoms that lay over 6 Å from the site have moved by over 0.9 Å, so its energy includes a wider rearrangement, and may depend on the cell."]}, "run_times": ["r²SCAN+rVV10 relaxation in our DFT code, with the learned potential PET-MAD choosing the steps, 66 runs (127 to 156 atoms): 49 to 392 s each on 16 vCPUs (AMD EPYC, AMD EPYC 9755, Intel Xeon).", "r²SCAN+rVV10 single point in our DFT code, with a search for lower electronic states, 66 runs (127 to 156 atoms): 107 to 674 s each on 16 vCPUs (AMD EPYC, AMD EPYC 9755, Intel Xeon, Intel Xeon 6975P-C, Intel Xeon Platinum 8488C).", "search for low forms with the learned potential PET-MAD and D3(BJ), 18 runs (127 to 156 atoms): 1,105 to 7,821 s each on 16 vCPUs (AMD EPYC, AMD EPYC 9755, Intel Xeon).", "search for low forms with the learned potential PET-MAD and D3(BJ), 2 runs (132 atoms): 2,645 to 3,143 s each on 32 vCPUs (AMD EPYC).", "rev-vdW-DF2 single point in our DFT code, with a search for lower electronic states, 5 runs (127 to 156 atoms): 71 to 179 s each on 16 vCPUs (AMD EPYC, AMD EPYC 9755).", "RPBE single point in our DFT code, with a search for lower electronic states, 5 runs (127 to 156 atoms): 51 to 153 s each on 16 vCPUs (AMD EPYC, AMD EPYC 9755, Intel Xeon 6975P-C).", "HSE06-D3(BJ) single point in our DFT code, with a search for lower electronic states, 5 runs (127 to 156 atoms): 23 to 33 s each on one H100.", "ωB97M-V single point in our DFT code, with a search for lower electronic states, 5 runs (127 to 156 atoms): 56 to 76 s each on one H100.", "search for a molecule's low forms with the learned potential OrbMol-v2, 4 runs (2 to 29 atoms): 14 to 193 s each on 8 vCPUs (AMD EPYC, Intel Xeon).", "r²SCAN+rVV10 relaxation of a molecule in our DFT code, with the learned potential OrbMol-v2 choosing the steps, 4 runs (2 to 29 atoms): 12 to 107 s each on 16 vCPUs (AMD EPYC).", "r²SCAN+rVV10 single point of a molecule in our DFT code, with a search for lower electronic states, 3 runs (2 to 8 atoms): 32 to 57 s each on 8 vCPUs (AMD EPYC).", "rev-vdW-DF2 single point of a molecule in our DFT code, with a search for lower electronic states, 3 runs (2 to 8 atoms): 18 to 25 s each on 8 vCPUs (AMD EPYC).", "RPBE single point of a molecule in our DFT code, with a search for lower electronic states, 3 runs (2 to 8 atoms): 9 to 12 s each on 8 vCPUs (AMD EPYC).", "HSE06-D3(BJ) single point of a molecule in our DFT code, with a search for lower electronic states, 2 runs (2 to 8 atoms): 19 to 28 s each on 8 vCPUs (AMD EPYC).", "ωB97M-V single point of a molecule in our DFT code, with a search for lower electronic states, 2 runs (2 to 8 atoms): 66 to 117 s each on 8 vCPUs (AMD EPYC).", "r²SCAN+rVV10 single point of a molecule in our DFT code, with a search for lower electronic states (29 atoms): 76 s on 16 vCPUs (AMD EPYC).", "rev-vdW-DF2 single point of a molecule in our DFT code, with a search for lower electronic states (29 atoms): 65 s on 16 vCPUs (AMD EPYC).", "RPBE single point of a molecule in our DFT code, with a search for lower electronic states (29 atoms): 38 s on 16 vCPUs (AMD EPYC).", "HSE06-D3(BJ) single point of a molecule in our DFT code, with a search for lower electronic states, 2 runs (5 to 29 atoms): 11 to 16 s each on one H200.", "ωB97M-V single point of a molecule in our DFT code, with a search for lower electronic states (29 atoms): 49 s on one H200.", "ωB97M-V single point of a molecule in our DFT code, with a search for lower electronic states (5 atoms): 17 s on one H100."]}